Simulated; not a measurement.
{"formula": "Sr2NiIn2", "space_group": "C2/m", "property": "electric field gradients and quadrupole couplings", "method": {"name": "r²SCAN", "program": "our DFT code", "known_error": "In our tests on 74 crystals, 83 quadrupole couplings of various elements lay typically 10% from the measured ones, and within 25% four times in five, though small ones can be far off."}, "notes": ["The gradients are for atoms at rest. Vzz is the tensor's principal value of largest size. A coupling is the size of eQVzz/h, for the isotope's tabulated quadrupole moment Q (Stone, IAEA, INDC(NDS)-0833, 2021). A site's number counts its element's sites in the structure's order.", "Spin–orbit coupling is left out, which can move the gradients at and beside In. In our tests it moved some heavy elements' by next to nothing, and Bi's in Bi₂Se₃ by over half.", "The gradient at Ni is less sure than the known error says. In our repeats of gradients over 0.3 × 10²¹ V/m² that passed our other checks, our DFT code's and VASP's sizes differed by over a quarter at 17 of 48 sites of Ni and 12 of 44 of Ir, against 4% of all others."], "caution": "Some of these results are doubtful; see the notes after them.", "structure": {"cell": {"a": 12.153, "b": 4.341, "c": 12.003, "beta": 115.13}, "sites": [["Sr", "4i", 0.0091, 0, 0.16], ["Sr", "4i", 0.1941, 0, 0.6202], ["Ni", "4i", 0.3095, 0, 0.1709], ["In", "4i", 0.3042, 0, 0.9395], ["In", "4i", 0.4838, 0, 0.6218]], "relaxed_in": "r²SCAN", "starting_structure": "a calculated one from the Alexandria database"}, "values": {"sites": {"Sr1": {"Vzz_1e21_V_per_m2": 3.53, "asymmetry": 0.22, "isotope": "87Sr", "quadrupole_coupling_size_MHz": 26.0, "highest_NQR_line_MHz": 4.32}, "Sr2": {"Vzz_1e21_V_per_m2": -2.34, "asymmetry": 0.29, "isotope": "87Sr", "quadrupole_coupling_size_MHz": 17.3, "highest_NQR_line_MHz": 2.86}, "Ni": {"Vzz_1e21_V_per_m2": -0.81, "asymmetry": 0.77, "isotope": "61Ni", "quadrupole_coupling_size_MHz": 3.17, "highest_NQR_line_MHz": 1.74}, "In1": {"Vzz_1e21_V_per_m2": 6.39, "asymmetry": 0.14, "Vzz_axis": "at 68° to its shortest bond (to Ni)", "isotope": "115In", "quadrupole_coupling_size_MHz": 119, "highest_NQR_line_MHz": 19.8}, "In2": {"Vzz_1e21_V_per_m2": 13.5, "asymmetry": 0.55, "Vzz_axis": "along b", "isotope": "115In", "quadrupole_coupling_size_MHz": 252, "highest_NQR_line_MHz": 40.9}}}, "ground_state": {"method": "r²SCAN", "program": "our DFT code", "energy_above_hull_meV_per_atom": 81, "magnetic_order": "none"}, "notes_on_the_results": {"notes": ["At In1, a coarser mesh of k-points changes the gradient by 6%.", "By Löwdin's projections, In1's p orbital along the axis of Vzz holds 0.74 electrons, and the two across it 0.77 each on average; In2's p orbital along the axis of Vzz holds 0.69 electrons, and the two across it 0.84 each on average. These counts move charge from anions to cations, so they compare only between sites with like neighbours, and to about 0.03 electron. In our tests an imbalance of under 0.2 electron followed the gradient poorly.", "At Sr1, Sr2 and Ni, a coarser mesh of k-points may change the gradient by up to a quarter, or by 0.04 × 10²¹ V/m² where it is small."]}, "run_times": {"this_property": ["Our DFT code, r²SCAN single point with electric field gradients, 2 runs (10 atoms): 28 s (675 k-points) and 55 s (1,600 k-points) on 16 vCPUs (AMD EPYC).", "Our DFT code, r²SCAN single point (10 atoms, 384 k-points): 27 s on 16 vCPUs (AMD EPYC).", "Together these used 29 vCPU-minutes."]}}